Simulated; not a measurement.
{"formula": "BaMgTe2", "space_group": "Pnma", "property": "electric field gradients and quadrupole couplings", "method": {"name": "r²SCAN+rVV10", "program": "dft", "known_error": "In our tests on 74 crystals, 83 quadrupole couplings of various elements lay typically 10% from the measured ones, and within 25% four times in five, though small ones can be far off."}, "notes": ["The gradients are for atoms at rest. Vzz is the tensor's principal value of largest size. A coupling is the size of eQVzz/h, for the isotope's tabulated quadrupole moment Q (Stone, IAEA, INDC(NDS)-0833, 2021). A site's number counts its element's sites in the structure's order.", "Spin–orbit coupling is left out, which can move the gradients at and beside Te. In our tests it moved some heavy elements' by next to nothing, and Bi's in Bi₂Se₃ by over half.", "The remaining notes are on the crystal's structure and ground state.", "The gap in r²SCAN+rVV10 is typically 20 to 30% too narrow, by our tests.", "With spin–orbit coupling a gap in r²SCAN+rVV10 is usually too narrow, so it needn't be nearer the real one than the gap without."], "caution": "Some of these results are doubtful; see the notes after them.", "values": {"sites": {"Ba": {"Vzz_1e21_V_per_m2": 3.44, "asymmetry": 0.88, "isotope": "137Ba", "quadrupole_coupling_size_MHz": 19.6, "highest_NQR_line_MHz": 11.0}, "Mg": {"Vzz_1e21_V_per_m2": 1.09, "asymmetry": 0.81, "Vzz_axis": "towards a neighbouring Te", "isotope": "25Mg", "quadrupole_coupling_size_MHz": 5.26, "highest_NQR_line_MHz": 1.44}, "Te1": {"Vzz_1e21_V_per_m2": 14.1, "asymmetry": 0.39}, "Te2": {"Vzz_1e21_V_per_m2": -7.74, "asymmetry": 0.68}}}, "structure": {"cell": {"a": 8.009, "b": 4.632, "c": 14.987}, "sites": [["Ba", "4c", 0.1248, 0.25, 0.1408], ["Mg", "4c", 0.4112, 0.25, 0.8927], ["Te", "4c", 0.1259, 0.25, 0.7535], ["Te", "4c", 0.2201, 0.25, 0.4765]], "relaxed_in": "r²SCAN+rVV10", "starting_structure": "a calculated one from the Alexandria database"}, "ground_state": {"method": "r²SCAN+rVV10", "program": "dft", "energy_above_hull_meV_per_atom": 37, "magnetic_order": "none"}, "notes_on_the_results": {"notes": ["Where the asymmetry is near 1, Vzz's sign and axis say little."]}, "run_times": {"this_property": ["r²SCAN+rVV10 single point with electric field gradients (16 atoms, 72 k-points): 14 s on 16 vCPUs (AMD EPYC)."]}}